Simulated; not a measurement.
{"formula": "NaCoInF6", "space_group": "P-31c", "property": "magnetic ground state among collinear orders", "method": {"name": "r²SCAN+U (U = 2.3 eV on Co)", "program": "dft", "known_error": "On oxides and halides with a U in our tests, it told rightly whether a magnet has a net moment or is an antiferromagnet in 158 of 184, missed measured ordered moments by 0.3 μB on average, and gave an order to 10 of 11 that really have none. Its competing phases and elements may have used any of our builds. Put on one zero, their energies agreed within 0.13 meV per atom in nine of ten, but about one magnetic run in fifty ended in another state."}, "notes": ["The moments are spins alone, and a site's is that within a sphere whose radius is about 0.4 of its atom's shortest bond.", "This is the lowest state found from seven collinear starts.", "In our tests on five chlorides and bromides, the gap in r²SCAN with a U was up to 1.5 eV too narrow. We have tested no fluoride, whose gap may be several eV too narrow."], "caution": "Some of these results are doubtful; see the notes after them.", "structure": {"cell": {"a": 5.474, "c": 9.407}, "sites": [["Na", "2b", 0, 0, 0], ["Co", "2c", "1/3", "2/3", 0.25], ["In", "2d", "2/3", "1/3", 0.25], ["F", "12i", 0.0051, 0.356, 0.1366]], "relaxed_in": "r²SCAN+U (U = 2.3 eV on Co)", "starting_structure": "a calculated one from the Alexandria database"}, "values": {"magnetic_order": "ferromagnetic", "kind_of_order_is_decided_in_this_method": false, "net_moment_μB_per_formula_unit": 3.0, "magnetisation_T": 0.29, "site_moments_μB": {"Co": 2.65}}, "ground_state": {"method": "r²SCAN+U", "program": "dft", "energy_above_hull_meV_per_atom": 23}, "notes_on_the_results": {"notes": ["The lowest orders that were compared lie within 1 meV per magnetic atom of each other, so in this method the crystal would order only below about 10 K, if at all, unless other pairs of spins couple more strongly.", "The magnetic order is undecided, since the lowest states are too close to rank with confidence. One of them has opposed spins and no net moment, and the values are for another.", "The electrons with a U may settle in several states, and this is the lowest that a search found in this cell."]}}